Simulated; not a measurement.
{"formula": "K3In3RuO8", "space_group": "R-3m", "property": "Mössbauer parameters", "of": {"nucleus": "99Ru"}, "method": {"name": "r²SCAN", "program": "dft", "known_error": "In our tests its isomer shifts missed 11 measured ones by 0.06 mm/s on average, of a range of 1.9."}, "notes": ["The parameters are for atoms at rest. Velocities are for the γ ray of 89.4 keV. The coupling is eQVzz, for the excited level's tabulated quadrupole moment Q of +231 mb (Stone, IAEA, INDC(NDS)-0833, 2021).", "The hyperfine field rests on the calculated magnetic order, leaves out its orbital and dipolar parts, which can be as large, and isn't given as a value. In our tests on two oxides, with parallel spins, it was 0.9 and 2.9 times the measured one.", "The isomer shift is against Ru metal, from the density at the nucleus by a straight line that is fitted to the measured shifts of 11 sites. Four of those are complex ions, which we calculated in salts of our own choice. We haven't compared this nucleus's calculated couplings with measured ones.", "Spin–orbit coupling is left out, which can move the gradients at and beside In. In our tests it moved some heavy elements' by next to nothing, and Bi's in Bi₂Se₃ by over half.", "The gradients are those of the magnetic state, whose order, uneven filling of the orbitals or slight distortion can give a site a gradient or an asymmetry that the structure's symmetry forbids.", "The gradient at Ru depends on how its open d shell is filled, which spin–orbit coupling, left out here, can change. In our tests on four salts of Fe with nearly degenerate d orbitals, the splittings were mostly 1.6 to 3 times too large.", "The remaining notes are on the crystal's structure and ground state.", "r²SCAN can choose the wrong magnetic order, or give one to a crystal that really has none."], "caution": "The crystal's structure or ground state is in some doubt; see the notes after the results.", "values": {"sites": {"Ru": {"isomer_shift_mm_per_s": -0.26, "quadrupole_coupling_mm_per_s": -1.52, "Vzz_1e21_V_per_m2": -19.6, "asymmetry": 0, "Vzz_axis": "along c", "contact_hyperfine_field_T": null}}}, "structure": {"cell": {"a": 6.496, "c": 18.449}, "sites": [["K", "9d", 0.5, 0, 0.5], ["In", "9e", 0.5, 0, 0], ["Ru", "3a", 0, 0, 0], ["O", "6c", 0, 0, 0.2725], ["O", "18h", 0.1549, 0.8451, 0.0574]], "relaxed_in": "r²SCAN", "starting_structure": "a calculated one from the Alexandria database"}, "ground_state": {"method": "r²SCAN", "program": "dft", "energy_above_hull_meV_per_atom": 21, "magnetic_order": "ferromagnetic", "kind_of_order_is_decided_in_this_method": false}, "notes_on_the_results": {"notes": ["At Ru the calculation gives a contact hyperfine field of −39.6 T, counted as positive along the crystal's net spin moment.", "By Löwdin's projections, Ru's d orbitals hold 6.17 electrons, and dxy + dx²−y² − (dxz + dyz)/2 − dz² is −0.69, with z along the axis of Vzz. These counts move charge from anions to cations, so they compare only between sites with like neighbours, and to about 0.03 electron. A positive imbalance makes Vzz more positive, but uneven p orbitals, which aren't counted, often outweigh it.", "The remaining notes are on the crystal's structure and ground state.", "The magnetic order is undecided, since the lowest states are too close to rank with confidence.", "The gap depends on the order: in r²SCAN and on the same k-points, another state, with opposed spins and no net moment, has a gap that is 0.07 eV wider.", "Without a U, the gap in r²SCAN of a compound with moments on an open d shell can be several times too narrow.", "The ground state leaves out spin–orbit coupling, which is strong on Ru, and can change or remove the moments, and with them the order and any gap."]}, "run_times": {"this_property": ["r²SCAN single point with electric field gradients (15 atoms, 200 k-points, spin-polarised): 18 s on 16 vCPUs (Intel Xeon).", "r²SCAN single point (15 atoms, 200 k-points, spin-polarised): 20 s on 16 vCPUs (Intel Xeon).", "Together these used 10 vCPU-minutes."]}}